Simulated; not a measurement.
{"guest": "Ag", "face": "TaSi₂(10-12)", "about": "Ag in place of Ta, from the face inwards. That bears on whether it gathers at the face of a growing film of TaSi2, or is buried in it. The face was cut from the crystal with a = 4.80, c = 6.59 Å, with Si outermost.", "method": "Plane-wave PAW DFT in VASP 6.6.1, with its usual datasets at 450 eV. rev-vdW-DF2 made the structures, from the proposals of the learned potential PET-MAD. RPBE, BEEF-vdW and r²SCAN+rVV10 are single points on those, with all lengths scaled to each one's own lattice. The face is an ideal one, in a small cell with no other defect, and energies are electronic unless they say otherwise. The slab is Ta24Si52, 10.2 Å thick with its lowest 24 atoms held, in a cell of 1.02 nm² by 23.9 Å. Its k-mesh is 2×2 shifted for structures and 4×3 shifted for energies, which are extrapolated from a Gaussian smearing of 0.2 eV, and have a dipole correction. The slab's runs have no spin, and each state was tested for a magnet from one start in rev-vdW-DF2. As the clean slab relaxed, an atom moved by 0.37 Å from the ideal cut. Against rev-vdW-DF2's, lengths are +0.6% in RPBE, +0.0% in BEEF-vdW, -0.5% in r²SCAN+rVV10. The guest is counted from solid Ag, and the atom that it replaces from solid Ta, which needn't be in equilibrium with this compound.", "search": "One Ta atom was replaced in each of 4 of its planes. At each site, PET-MAD relaxed 32 starts up to 1.5 Å off the site, and DFT the lowest one or two that stayed within 2.4 Å of it and left the other atoms on theirs. Any structure in which whole planes of the film had slid was set aside, even if lower, since these values are for the unfaulted film. The guest may be lower between the atoms, on top of the face, or where a neighbour has filled the site, none of which is sought here, and nor is any barrier.", "known_errors": ["Our check against measurements, mostly quoted ones, had only lone atoms in pure metals, with no halogen and only two on a lattice site. It added the interstitials' zero-point energies. For the deepest H's energy against the enthalpy of solution in the bulk, in 14 cases (H), rev-vdW-DF2 was off by a mean 0.11 eV (24% of their mean size), and by 21% in the changes between them, which met our mark. The first figure is 42% in RPBE, 52% in BEEF-vdW and 23% in r²SCAN+rVV10. For the face's state against the deepest, beside the enthalpy of segregation, in 15 cases (C, S, Si and H), rev-vdW-DF2 was off by a mean 0.29 eV (23% of their mean size), and by 56% in the changes between them, which missed our mark. The first figure is 25% in RPBE, 25% in BEEF-vdW and 30% in r²SCAN+rVV10. Those on a lattice site were off by 0.70 eV (50%) and 0.75 eV (79%), against measurements that we had marked beforehand as weak.", "In random samples, the differences between a case's states and tops moved by a mean 0.01 eV (1% of their mean size) and at most 0.10 eV, in 174 cases, with two more k-points each way in rev-vdW-DF2. Lone atoms' formation energies then moved by a mean 0.01 eV (1% of their mean size) and at most 0.14 eV, in 171 cases. The Bader charges' grid wasn't tested.", "Our DFT code, a second code with its own datasets, differed on the energies between states and tops by a mean 0.02 eV (1% of their mean size) and at most 0.14 eV, in 122 cases, and in r²SCAN+rVV10 by a mean 0.02 eV (1% of their mean size) and at most 0.15 eV, in 122 cases. It didn't repeat the formation energies.", "On lattice sites, a larger slab moved those differences in rev-vdW-DF2 by a mean 0.11 eV (13% of their mean size) and at most 0.53 eV, in 18 cases, and the formation energies by a mean 0.09 eV (5% of their mean size) and at most 0.59 eV, in 20 cases.", "Between the atoms, a larger slab moved those differences in rev-vdW-DF2 by a mean 0.08 eV (4% of their mean size) and at most 0.37 eV, in 9 cases, and the formation energies by a mean 0.05 eV (4% of their mean size) and at most 0.20 eV, in 9 cases.", "With three times the starts, on the same potential, 1 of 119 states and 1 of 15 tops were new or over 0.05 eV lower."], "sites": [{"site_under_the_outermost_atoms_Å": 0.8, "the_guest_lies": "in the site", "formation_energy_eV": {"rev-vdW-DF2": 1.82, "RPBE": 1.83, "BEEF-vdW": 1.9, "r²SCAN+rVV10": 2.09, "range": "0.27 eV, 14% of their mean size", "signs": "agree"}, "energy_over_that_at_4.2_Å_eV": {"rev-vdW-DF2": -1.83, "RPBE": -1.87, "BEEF-vdW": -2.01, "r²SCAN+rVV10": -1.98, "range": "0.18 eV, 9% of their mean size", "signs": "agree"}, "in_rev-vdW-DF2": {"move_off_the_site_Å": 0.14, "height_over_the_clean_face's_outermost_atoms_Å": -0.65, "nearest_neighbours_Å": {"Si": [2.64, 2.65, 2.75, 2.76, 2.8, 2.82, 2.82, 2.95], "Ta": [3.22]}, "bader_charge_e": -0.18, "largest_move_of_a_film_atom_Å": 0.9, "it_and_its_neighbours_Å": "Ag 0.00 0.00 -0.65; Si 1.26 -1.92 -1.96; Si -1.14 -0.81 -2.91; Si 2.48 -0.96 0.04; Si -2.45 -1.07 0.04; Si -2.43 1.14 -1.47; Si -0.08 2.17 -2.44; Si 1.13 2.56 -0.30; Si 2.60 1.09 -1.51; Ta -1.14 -2.96 -1.22"}}, {"site_under_the_outermost_atoms_Å": 1.2, "the_guest_lies": "beside or over the vacancy, rather than in it", "formation_energy_eV": {"rev-vdW-DF2": 1.76, "RPBE": 1.79, "BEEF-vdW": 1.85, "r²SCAN+rVV10": 2.13, "range": "0.37 eV, 20% of their mean size", "signs": "agree"}, "energy_over_that_at_4.2_Å_eV": {"rev-vdW-DF2": -1.89, "RPBE": -1.91, "BEEF-vdW": -2.05, "r²SCAN+rVV10": -1.93, "range": "0.16 eV, 8% of their mean size", "signs": "agree"}, "in_rev-vdW-DF2": {"move_off_the_site_Å": 0.82, "height_over_the_clean_face's_outermost_atoms_Å": -0.45, "nearest_neighbours_Å": {"Si": [2.73, 2.78, 2.8, 2.81, 2.95, 2.99, 3.15], "Ta": [3.22, 3.25]}, "bader_charge_e": -0.1, "largest_move_of_a_film_atom_Å": 0.48, "it_and_its_neighbours_Å": "Ag 0.00 0.00 -0.45; Si -2.57 -0.94 -0.33; Si -1.41 2.34 0.09; Si 2.15 1.09 -1.87; Si 2.54 -1.20 -0.23; Si -1.39 -1.72 -2.39; Si 0.86 -0.71 -3.23; Si -2.58 1.07 -1.91; Ta 0.94 -2.88 -1.55; Ta 0.97 3.08 -0.77"}}, {"site_under_the_outermost_atoms_Å": 3.3, "the_guest_lies": "in the site", "formation_energy_eV": {"rev-vdW-DF2": 3.21, "RPBE": 3.29, "BEEF-vdW": 3.48, "r²SCAN+rVV10": 3.61, "range": "0.40 eV, 12% of their mean size", "signs": "agree"}, "energy_over_that_at_4.2_Å_eV": {"rev-vdW-DF2": -0.43, "RPBE": -0.41, "BEEF-vdW": -0.42, "r²SCAN+rVV10": -0.46, "range": "0.05 eV, 12% of their mean size", "signs": "agree"}, "in_rev-vdW-DF2": {"move_off_the_site_Å": 0.11, "height_over_the_clean_face's_outermost_atoms_Å": -3.4, "nearest_neighbours_Å": {"Si": [2.58, 2.61, 2.64, 2.72, 2.74, 2.76, 2.87, 2.9, 2.99, 3.02]}, "bader_charge_e": -0.29, "largest_move_of_a_film_atom_Å": 0.15, "it_and_its_neighbours_Å": "Ag 0.00 0.00 -3.40; Si -1.17 -0.83 -5.54; Si 1.18 -2.01 -4.58; Si 0.07 0.30 -0.78; Si -0.03 2.45 -2.22; Si -0.01 2.18 -5.06; Si -2.40 1.15 -4.14; Si 2.43 -1.12 -2.36; Si 2.55 1.15 -4.16; Si -2.55 -1.18 -2.38; Si 0.00 -2.18 -1.30"}}, {"site_under_the_outermost_atoms_Å": 4.2, "the_guest_lies": "in the site", "formation_energy_eV": {"rev-vdW-DF2": 3.64, "RPBE": 3.7, "BEEF-vdW": 3.91, "r²SCAN+rVV10": 4.07, "range": "0.43 eV, 11% of their mean size", "signs": "agree"}, "in_rev-vdW-DF2": {"move_off_the_site_Å": 0.05, "height_over_the_clean_face's_outermost_atoms_Å": -4.14, "nearest_neighbours_Å": {"Si": [2.67, 2.68, 2.71, 2.72, 2.82, 2.83, 2.83, 2.89, 2.97, 3.03], "Ta": [3.2, 3.23]}, "bader_charge_e": -0.24, "largest_move_of_a_film_atom_Å": 0.22, "it_and_its_neighbours_Å": "Ag 0.00 0.00 -4.14; Si 1.21 2.01 -2.87; Si -0.03 -2.53 -5.02; Si 0.12 -0.32 -6.83; Si -1.14 0.78 -1.79; Si -2.42 -1.15 -3.28; Si 2.44 1.10 -5.04; Si 0.06 2.21 -5.91; Si -2.50 1.15 -5.04; Si 2.58 -1.15 -3.22; Si 0.06 -2.30 -2.16; Ta 1.24 -0.23 -1.19; Ta -2.36 -1.39 -5.85"}}], "run_times": ["rev-vdW-DF2 single points on a crystal at several volumes in VASP, 3 runs (1 to 9 atoms): 347 to 716 s each on 16 vCPUs (AMD EPYC).", "RPBE single points on a crystal at several volumes in VASP, 3 runs (1 to 9 atoms): 25 to 119 s each on 16 vCPUs (AMD EPYC).", "BEEF-vdW single points on a crystal at several volumes in VASP, 3 runs (1 to 9 atoms): 386 to 758 s each on 16 vCPUs (AMD EPYC).", "r²SCAN+rVV10 single points on a crystal at several volumes in VASP, 3 runs (1 to 9 atoms): 97 to 454 s each on 16 vCPUs (AMD EPYC).", "a search with the learned potential PET-MAD, 5 runs (76 atoms): 41 to 238 s each on 16 vCPUs (AMD EPYC, Intel Xeon).", "rev-vdW-DF2 relaxation of a slab in VASP, with the learned potential PET-MAD choosing the steps, 9 runs (76 atoms): 544 to 1,962 s each on 16 vCPUs (AMD EPYC, Intel Xeon).", "rev-vdW-DF2 single point on a slab in VASP, with Bader's charges by critic2, 5 runs (76 atoms): 476 to 618 s each on 16 vCPUs (AMD EPYC, Intel Xeon).", "RPBE, BEEF-vdW and r²SCAN+rVV10 single points on a slab in VASP, 5 runs (76 atoms): 1,527 to 3,047 s each on 16 vCPUs (AMD EPYC, Intel Xeon).", "rev-vdW-DF2 test for spin in VASP, 5 runs (76 atoms): 762 to 2,319 s each on 16 vCPUs (AMD EPYC, Intel Xeon)."]}